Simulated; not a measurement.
{"formula": "CsSn2(AsO4)3", "space_group": "R-3c", "property": "lattice thermal conductivity", "of": {"temperature_K": 300}, "method": {"name": "harmonic phonons by finite displacements in r²SCAN", "program": "Our DFT code for the forces and phonopy 4.13 for the interpolation, with our own scripts for the force constants and sums", "known_error": "In our tests of r²SCAN, 11 of 136 crystals with a measured structure had an imaginary mode, and in 7 crystals whose lowest mode was at 20i to 73i cm⁻¹, VASP's lay within 9 cm⁻¹ of it."}, "notes": ["The values leave out spin–orbit coupling.", "The remaining notes are on the crystal's structure and ground state.", "The gap in r²SCAN is typically 20 to 30% too narrow, by our tests."], "caution": "Some of these results are doubtful; see the notes after them.", "values": {"conductivity_W_per_m_K": null}, "structure": {"cell": {"a": 8.7, "c": 25.483}, "sites": [["Cs", "6b", 0, 0, 0], ["Sn", "12c", 0, 0, 0.153], ["As", "18e", 0.2766, 0, 0.25], ["O", "36f", 0.0355, 0.1967, 0.8974], ["O", "36f", 0.0856, 0.2199, 0.1991]], "relaxed_in": "r²SCAN", "starting_structure": "a calculated one from the Materials Cloud three-dimensional crystals database, as copied in the data set Massive Atomic Diversity"}, "ground_state": {"method": "r²SCAN", "program": "our DFT code", "energy_above_hull_meV_per_atom": 0, "magnetic_order": "none"}, "notes_on_the_results": {"notes": ["No conductivity was calculated, since the Boltzmann equation needs every phonon to be real.", "There are imaginary modes at 4 of the 4 wavevectors that were calculated. The lowest calculated mode is 74i cm⁻¹ at Γ. It has 95% of its kinetic energy on O, and moves the atoms mostly perpendicular to c. O moves furthest. So the crystal would distort at 0 K, unless zero-point motion prevents it. Heat can make such a structure stable, which harmonic phonons can't show."]}, "run_times": {"this_property": ["Our DFT code, r²SCAN single point (36 atoms, 32 k-points): 28 s on 4 vCPUs (AMD EPYC).", "Our DFT code, r²SCAN single point, 85 runs: from 12 s (36 atoms, 32 k-points) to 44 s (72 atoms, 16 k-points) on 16 vCPUs (AMD EPYC), summing to 41 min.", "Our DFT code, r²SCAN DFPT permittivity and Born charges with their ground state (36 atoms, 25 k-points, further k-points of its own for the field's response): 31 s on 16 vCPUs (AMD EPYC).", "phonopy, phonon spectrum and thermal properties from given force constants (36 atoms): 11 s on 4 vCPUs (AMD EPYC).", "phonopy, phonon density of states from given force constants (36 atoms): 5 s on 4 vCPUs (AMD EPYC).", "Together these used 11 vCPU-hours."]}}